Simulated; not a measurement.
{"material": "amorphous Ta₀.₆Ti₀.₄O₁.₆₇N₀.₄₂ on GaN", "family": "amorphous insulators on GaN and silicon carbide", "design": {"channel": "GaN", "host": "Ta", "guest": "Ti", "share": 0.4, "nitrogen": 0.2}, "what": "one cell of amorphous Ta₀.₆Ti₀.₄O₁.₆₇N₀.₄₂", "formula": "Ta20Ti13N14O55", "method": "Quenched from the melt with the learned potential PET-MAD, which also gave the vibrations, and relaxed with its cell in r²SCAN (our DFT code). The gap with vibrations is from one snapshot, so its difference from the gap at rest is noisy. A gap is at Γ. It passes over one filled level for every 20 anions, and up to as many empty ones that are spread over fewer than ten atoms. The optical permittivity is from r²SCAN in VASP.", "check_against_measurements": {"summary": "Barriers for holes were compared with 18 photoemission values from three groups, mostly of simple oxides on GaN. A change of insulator within one group's values was 0.63 eV off, against 1.03 eV for predicting no change, but among the metal oxides alone it was hardly better than predicting no change. Barriers for electrons failed the same check (1.6 eV off, no better than no change), and oxynitrides, the interface's own dipole and the other properties are unchecked.", "properties": {"barrier for holes": {"bar": "missed, with an error in a change of 0.63 eV, where 0.5 was allowed and predicting no change gives 1.03", "least_change_taken_as_resolved": "0.65 eV"}}, "failed": {"barrier for electrons": "an error in a change of 1.63 eV, against a bar of 0.50 and 1.60 for predicting no change"}}, "known_limit": "Against 12 measured cases on GaN and SiC, ten of this method's conduction edges were within about 0.8 eV, as often high as low. MgO's was about 3 eV too low, and that of an oxide of Al and Ti 1.5 eV too high. So a change in the barrier for electrons between insulators was no better than predicting none.", "caveats": ["By our own rule, a cell is partly crystallised if its cations' strongest Bragg peak is over half a perfect crystal's. Glassy ones have 0.15 to 0.4 of it, and some lie between.", "The hybrid's gaps of these glasses can miss those of real films by about 2 eV either way. Silica's is 9.9 eV against a measured 8.9 (Afanas'ev and Stesmans, 2000), and MgO's barriers on GaN are 2.3 eV for holes and 0.1 for electrons, against a measured 1.2 and 2.8 (Supardan and colleagues, 2019)."], "quench_ps": 13.8, "partly_crystallised": false, "density_g_cm3": 6.176, "optical_permittivity_zz": 4.906, "gap_ev": {"r2scan": 2.793, "hse06": 3.709, "dielectric_dependent_pbe0": 4.087, "dielectric_dependent_pbe0_with_vibrations": 3.962}, "cations": {"Ta": {"anions_around": 5.5, "median_bond_angstrom": 1.986}, "Ti": {"anions_around": 5.154, "median_bond_angstrom": 1.933}}, "largest_force_left_ev_angstrom": 0.049, "structure_from_learned_potential": {"lattice_angstrom": [[11.297, 0.0, 0.0], [0.0, 11.297, 0.0], [0.0, 0.0, 11.297]], "sites_fractional": [["O", 0.7599, 0.8032, 0.2538], ["Ta", 0.5933, 0.1409, 0.1654], ["Ta", 0.1729, 0.8202, 0.8251], ["O", 0.2822, 0.5573, 0.5186], ["Ta", 0.7751, 0.3437, 0.0585], ["O", 0.821, 0.2036, 0.583], ["O", 0.9271, 0.416, 0.7328], ["Ta", 0.3211, 0.3332, 0.1845], ["O", 0.2781, 0.0142, 0.597], ["O", 0.1095, 0.8773, 0.9778], ["Ti", 0.6292, 0.2609, 0.5613], ["O", 0.8246, 0.6777, 0.5265], ["O", 0.538, 0.5849, 0.8638], ["O", 0.7634, 0.9108, 0.7077], ["O", 0.9399, 0.0101, 0.5912], ["Ta", 0.5084, 0.7043, 0.9917], ["O", 0.9667, 0.3158, 0.422], ["N", 0.1834, 0.2221, 0.1607], ["Ta", 0.1479, 0.6545, 0.5365], ["N", 0.1331, 0.2828, 0.9045], ["O", 0.6572, 0.3143, 0.1893], ["Ta", 0.7757, 0.6535, 0.1802], ["O", 0.751, 0.1594, 0.0779], ["O", 0.9065, 0.2981, 0.9553], ["N", 0.6247, 0.672, 0.0986], ["O", 0.3243, 0.2234, 0.7153], ["O", 0.1554, 0.6595, 0.8665], ["O", 0.8989, 0.7367, 0.7307], ["O", 0.1979, 0.7773, 0.6533], ["O", 0.2248, 0.4566, 0.2742], ["Ti", 0.6036, 0.4286, 0.3255], ["Ti", 0.567, 0.9023, 0.4204], ["Ti", 0.7123, 0.9156, 0.8647], ["N", 0.5675, 0.8428, 0.8977], ["O", 0.5831, 0.7505, 0.4794], ["O", 0.5462, 0.0558, 0.0314], ["O", 0.358, 0.6641, 0.2992], ["Ti", 0.2353, 0.5442, 0.9541], ["O", 0.0166, 0.8093, 0.5256], ["Ta", 0.4173, 0.0929, 0.6295], ["O", 0.1017, 0.0656, 0.4569], ["O", 0.1556, 0.7305, 0.1902], ["N", 0.7127, 0.0839, 0.8552], ["O", 0.8699, 0.1247, 0.3576], ["O", 0.4363, 0.8853, 0.3227], ["Ti", 0.8647, 0.1014, 0.9566], ["Ta", 0.1229, 0.938, 0.5726], ["O", 0.5297, 0.5172, 0.4544], ["O", 0.7946, 0.5502, 0.8437], ["Ti", 0.6634, 0.6175, 0.4876], ["Ta", 0.2851, 0.8233, 0.2872], ["O", 0.4106, 0.8421, 0.0675], ["Ti", 0.8435, 0.2824, 0.3297], ["Ti", 0.861, 0.8296, 0.583], ["N", 0.4451, 0.4092, 0.2822], ["Ta", 0.3015, 0.3007, 0.8592], ["O", 0.5024, 0.9723, 0.5421], ["O", 0.4385, 0.2, 0.1896], ["Ti", 0.1856, 0.0655, 0.0951], ["O", 0.6745, 0.3373, 0.9166], ["N", 0.7593, 0.9113, 0.4654], ["N", 0.02, 0.099, 0.0482], ["N", 0.6978, 0.3246, 0.4156], ["N", 0.5941, 0.3378, 0.7066], ["Ti", 0.0474, 0.261, 0.0673], ["Ta", 0.5875, 0.2056, 0.821], ["O", 0.3259, 0.8644, 0.8422], ["O", 0.2154, 0.8299, 0.4352], ["Ta", 0.003, 0.2811, 0.7887], ["O", 0.4574, 0.255, 0.9141], ["Ta", 0.9663, 0.8741, 0.07], ["Ta", 0.0958, 0.5788, 0.2204], ["O", 0.7746, 0.5007, 0.0841], ["Ta", 0.6496, 0.4869, 0.7952], ["Ta", 0.9807, 0.1693, 0.5117], ["Ta", 0.7969, 0.9619, 0.3143], ["O", 0.3227, 0.3892, 0.0324], ["O", 0.3538, 0.6249, 0.0142], ["N", 0.9211, 0.1322, 0.7982], ["O", 0.47, 0.0616, 0.7916], ["Ta", 0.8706, 0.5808, 0.6859], ["O", 0.2934, 0.4583, 0.8188], ["N", 0.8418, 0.9333, 0.9729], ["Ti", 0.8026, 0.0768, 0.6917], ["N", 0.6983, 0.5444, 0.6414], ["N", 0.639, 0.0285, 0.2829], ["O", 0.0691, 0.2358, 0.6367], ["O", 0.035, 0.5734, 0.6193], ["Ta", 0.4338, 0.9558, 0.9494], ["O", 0.9095, 0.3143, 0.1784], ["O", 0.2229, 0.9592, 0.2092], ["O", 0.9475, 0.9323, 0.2243], ["O", 0.7071, 0.5665, 0.323], ["O", 0.3006, 0.0647, 0.982], ["O", 0.4757, 0.2127, 0.5231], ["O", 0.9337, 0.5723, 0.2321], ["Ti", 0.3669, 0.5284, 0.3759], ["O", 0.0954, 0.9478, 0.7395], ["O", 0.901, 0.7251, 0.0749], ["O", 0.0957, 0.6172, 0.3872], ["O", 0.118, 0.5039, 0.0655], ["O", 0.631, 0.1242, 0.6569]]}, "structure_after_r2scan": {"lattice_angstrom": [[11.09, 0.15, 0.189], [0.15, 11.45, 0.105], [0.189, 0.105, 11.266]], "sites_fractional": [["O", 0.7639, 0.8009, 0.2545], ["Ta", 0.5968, 0.1391, 0.1689], ["Ta", 0.1791, 0.8146, 0.8183], ["O", 0.2795, 0.5585, 0.5059], ["Ta", 0.7743, 0.3453, 0.0578], ["O", 0.8203, 0.2008, 0.5831], ["O", 0.929, 0.4144, 0.713], ["Ta", 0.3237, 0.3384, 0.1817], ["O", 0.2872, 0.0181, 0.5972], ["O", 0.0965, 0.8723, 0.9605], ["Ti", 0.638, 0.2595, 0.5679], ["O", 0.8172, 0.6799, 0.5281], ["O", 0.5382, 0.5851, 0.8816], ["O", 0.771, 0.9133, 0.7141], ["O", 0.9461, 0.0145, 0.59], ["Ta", 0.4965, 0.7048, 0.0045], ["O", 0.9652, 0.3094, 0.4119], ["N", 0.1824, 0.2334, 0.1635], ["Ta", 0.1484, 0.6644, 0.5228], ["N", 0.1403, 0.294, 0.8913], ["O", 0.6635, 0.3049, 0.2008], ["Ta", 0.7588, 0.6529, 0.1816], ["O", 0.7557, 0.1596, 0.0769], ["O", 0.911, 0.3207, 0.9478], ["N", 0.599, 0.6693, 0.1241], ["O", 0.3407, 0.2293, 0.7143], ["O", 0.1468, 0.6565, 0.863], ["O", 0.8941, 0.7278, 0.7297], ["O", 0.2065, 0.7696, 0.6473], ["O", 0.2261, 0.4612, 0.2727], ["Ti", 0.6048, 0.4308, 0.3272], ["Ti", 0.5815, 0.9039, 0.435], ["Ti", 0.7175, 0.9151, 0.8756], ["N", 0.5699, 0.8396, 0.9177], ["O", 0.5753, 0.7492, 0.4761], ["O", 0.5435, 0.0487, 0.0439], ["O", 0.3546, 0.6772, 0.2811], ["Ti", 0.2284, 0.545, 0.9521], ["O", 0.019, 0.8145, 0.5248], ["Ta", 0.4272, 0.0915, 0.6353], ["O", 0.1132, 0.0666, 0.4501], ["O", 0.0947, 0.7173, 0.1367], ["N", 0.7164, 0.0801, 0.8646], ["O", 0.8758, 0.1169, 0.3557], ["O", 0.4475, 0.9141, 0.3297], ["Ti", 0.8734, 0.0906, 0.9632], ["Ta", 0.1354, 0.9386, 0.5644], ["O", 0.5208, 0.5182, 0.4496], ["O", 0.7937, 0.5373, 0.8407], ["Ti", 0.6561, 0.6148, 0.4903], ["Ta", 0.3149, 0.8418, 0.2831], ["O", 0.3974, 0.8439, 0.0874], ["Ti", 0.8394, 0.2737, 0.3244], ["Ti", 0.862, 0.8263, 0.5871], ["N", 0.4495, 0.423, 0.2666], ["Ta", 0.3097, 0.3124, 0.8537], ["O", 0.5178, 0.9613, 0.5646], ["O", 0.4399, 0.2045, 0.1986], ["Ti", 0.1738, 0.0766, 0.1127], ["O", 0.6678, 0.3341, 0.9224], ["N", 0.7628, 0.9085, 0.4654], ["N", 0.025, 0.1239, 0.0458], ["N", 0.7005, 0.3264, 0.4203], ["N", 0.5959, 0.3337, 0.7145], ["Ti", 0.0529, 0.2846, 0.0612], ["Ta", 0.5878, 0.1997, 0.8292], ["O", 0.3317, 0.8575, 0.8525], ["O", 0.2289, 0.8368, 0.4338], ["Ta", 0.0042, 0.2848, 0.7845], ["O", 0.4519, 0.2437, 0.9252], ["Ta", 0.9711, 0.8343, 0.0718], ["Ta", 0.0814, 0.5745, 0.2145], ["O", 0.7535, 0.4973, 0.0923], ["Ta", 0.6442, 0.4832, 0.8016], ["Ta", 0.9875, 0.1695, 0.5077], ["Ta", 0.807, 0.9594, 0.3115], ["O", 0.3269, 0.3939, 0.0287], ["O", 0.3357, 0.6312, 0.0184], ["N", 0.9247, 0.1379, 0.8018], ["O", 0.4694, 0.0557, 0.8037], ["Ta", 0.8655, 0.5776, 0.6793], ["O", 0.3065, 0.4709, 0.8174], ["N", 0.8516, 0.9288, 0.9752], ["Ti", 0.8105, 0.0766, 0.6979], ["N", 0.6877, 0.544, 0.6442], ["N", 0.6487, 0.0284, 0.2859], ["O", 0.0726, 0.2332, 0.631], ["O", 0.0309, 0.579, 0.5982], ["Ta", 0.4292, 0.9571, 0.9589], ["O", 0.9091, 0.3178, 0.1733], ["O", 0.2089, 0.9511, 0.2131], ["O", 0.9543, 0.9261, 0.2084], ["O", 0.7077, 0.5638, 0.3322], ["O", 0.2913, 0.0571, 0.9968], ["O", 0.4888, 0.2028, 0.5218], ["O", 0.921, 0.5622, 0.2362], ["Ti", 0.3623, 0.537, 0.3596], ["O", 0.1029, 0.9421, 0.732], ["O", 0.8685, 0.7077, 0.0553], ["O", 0.1063, 0.6467, 0.3642], ["O", 0.1092, 0.4832, 0.0657], ["O", 0.6318, 0.1221, 0.6679]]}, "run_times": ["r²SCAN and HSE06 on the channel's crystal in our DFT code (4 atoms): 11 s on 16 vCPUs (Intel Xeon).", "melt, quench and vibrations of the glass with PET-MAD, 6 runs (102 atoms): 1,870 to 2,064 s each on 4 vCPUs (AMD EPYC).", "r²SCAN relaxation of the glass in our DFT code, 6 runs (102 atoms): 342 to 1,065 s each on 16 vCPUs (Intel Xeon).", "levels of the glass in our DFT code, once with HSE06 and twice with dielectric-dependent PBE0, 6 runs (102 atoms): 423 to 748 s each on 16 vCPUs (Intel Xeon).", "melt and quench of the insulator on the channel with PET-MAD, 10 runs (284 atoms): 1,243 to 2,596 s each on 16 vCPUs (AMD EPYC).", "r²SCAN relaxation of the stack in our DFT code, 10 runs (374 atoms): 586 to 868 s each on 16 vCPUs (Intel Xeon)."]}